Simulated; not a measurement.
{"formula": "CuPS3", "space_group": "C2/m", "property": "plasma frequency and Fermi velocity", "method": {"name": "r²SCAN+rVV10", "program": "The DFT code and BoltzTraP2 26.3.1", "known_error": "In our tests on 28 metals, its plasma frequencies missed the measured ones by 13% in the median and were mostly too high, most of all in the magnets Fe and FeSn, at 1.7 and 2.6 times the measured."}, "notes": ["BoltzTraP2 interpolated the bands from 815 irreducible k-points. The sums over the Fermi surface are at 300 K, without spin–orbit coupling. The plasma frequency is Drude's, unscreened. All electrons are taken to have one mean free path λ, which isn't calculated. Correlations that make electrons heavier are left out.", "These are the figures of the magnetic order that is given, and can change much with that order.", "The remaining notes are on the crystal's structure and ground state.", "r²SCAN+rVV10 can give a metal moments that are too large, or that the real one lacks, and can choose the wrong order."], "caution": "The crystal's structure or ground state is in some doubt; see the notes after the results.", "structure": {"cell": {"a": 5.846, "b": 10.134, "c": 6.664, "beta": 106.95}, "sites": [["Cu", "4g", 0, 0.167, 0], ["P", "4i", 0.4421, 0, 0.8283], ["S", "4i", 0.2443, 0, 0.244], ["S", "8j", 0.2503, 0.3314, 0.2443]], "relaxed_in": "r²SCAN+rVV10", "starting_structure": "a calculated one from the Open Quantum Materials Database"}, "values": {"plasma_frequency_eV": 1.53, "rms_fermi_velocity_1e5_m_per_s": 2.28, "resistivity_times_mean_free_path_1e-16_ohm_m2": 50.5, "lowest_plasma_frequency_eV": 0.9, "highest_plasma_frequency_eV": 1.79, "resistivity_times_mean_free_path_along_best_axis_1e-16_ohm_m2": 37.9, "resistivity_times_mean_free_path_along_worst_axis_1e-16_ohm_m2": 124, "spin_polarisation_of_current_percent": -54}, "ground_state": {"method": "r²SCAN+rVV10", "program": "dft", "energy_above_hull_meV_per_atom": 58, "magnetic_order": "ferromagnetic", "kind_of_order_is_decided_in_this_method": false}, "notes_on_the_results": {"notes": ["The plasma frequency is 1.79 eV along a, 1.74 along b and 0.90 normal to the ab plane, with a root mean square of 1.53.", "The resistivity times λ is 37.9 × 10⁻¹⁶ Ω m² along a, 40.1 along b and 124 normal to the ab plane, with a harmonic mean of 50.5.", "The mean plasma frequency is 0.74 eV for the majority spin and 1.34 eV for the minority spin, which add in squares. In these sums the two spins have 0.10 and 0.23 states per eV and atom, with root-mean-square velocities of 2.01 and 2.38 × 10⁵ m/s. With one relaxation time, the current's spin polarisation is 54%, in favour of the minority spin.", "The remaining notes are on the crystal's structure and ground state.", "The crystal lies 58 meV per atom above another structure of this formula, one from the Materials Project in space group P4_2/mnm.", "The magnetic order is undecided, since the lowest states are too close to rank with confidence."]}, "run_times": {"this_property": ["r²SCAN+rVV10 single point with band energies, 5 runs (10 atoms, 480 k-points, spin-polarised): from 40 s (bands at 129 k-points) to 68 s (bands at 320 k-points) on 16 vCPUs (Intel Xeon), summing to 4.3 min.", "BoltzTraP2, band interpolation and Boltzmann transport, 3 runs (10 atoms, 7 bands): from 4 s (129 irreducible k-points) to 7 s (815 irreducible k-points) on 4 vCPUs (AMD EPYC), summing to 16 s.", "Together these used 70 vCPU-minutes."]}}